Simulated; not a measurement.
{"formula": "Ba2PuN3", "space_group": "Cmcm", "property": "magnetic ground state among collinear orders", "method": {"name": "r²SCAN", "program": "dft", "known_error": "On compounds of Ce, Yb and the actinides in our tests, it told rightly whether a magnet has a net moment or is an antiferromagnet in 29 of 41, and gave moments to 30 of 43 that have no magnetic order."}, "notes": ["The moments are spins alone, and a site's is that within a sphere whose radius is about 0.4 of its atom's shortest bond.", "A label such as N2 counts that element's sites, in the structure's order.", "The values with spin–orbit coupling rest on a further run, with no atom moved and the spins started along c. All the others leave it out. A small change in an actinide's spin doesn't show that the coupling matters little.", "A partly filled 5f shell has several states in r²SCAN, and a calculation can end in one that is up to 0.1 eV per atom above the lowest, with another gap and another ranking of the magnetic orders.", "The moments on plutonium are the spins alone, without the orbital moment, which opposes the spin and is usually as large or larger. The real moments on plutonium, and their order, may be quite different, or they may vanish.", "The fillings of the 5f orbitals in these states weren't compared, so some of the difference between them may not be a coupling of the spins.", "r²SCAN puts the filled 5f levels of plutonium too high and the empty ones too low, so the real gap may be much wider than r²SCAN's.", "With spin–orbit coupling a gap in r²SCAN is usually too narrow, so it needn't be nearer the real one than the gap without."], "caution": "Some of these results are doubtful; see the notes after them.", "values": {"magnetic_order": "antiferromagnetic", "kind_of_order_is_decided_in_this_method": true, "net_moment_μB_per_formula_unit": 0.0, "site_moments_μB": {"Pu": [2.29, -2.29], "N2": [0.13, -0.13]}, "with_spin_orbit": {"sizes_of_spin_moments_μB": {"Pu": 2.09}}, "without_it_on_the_same_k_points": {"sizes_of_spin_moments_μB": {"Pu": 2.29}}, "list_of_orders": [{"order": "the ground state's order (spins opposed in all of the Pu–Pu pairs at 4.22 Å, all at 4.36 Å, all at 7.44 Å and none at 7.47 Å)", "energy_meV_per_magnetic_atom": -42}, {"order": "spins opposed in all of the Pu–Pu pairs at 4.22 Å, all at 4.36 Å, none at 7.44 Å and all at 7.47 Å", "energy_meV_per_magnetic_atom": -39}, {"order": "spins opposed in all of the Pu–Pu pairs at 4.22 Å, none at 4.36 Å, half at 7.44 Å and half at 7.47 Å", "energy_meV_per_magnetic_atom": -37}, {"order": "spins opposed in half of the Pu–Pu pairs at 4.22 Å, half at 4.36 Å, half at 7.44 Å and half at 7.47 Å", "energy_meV_per_magnetic_atom": -18.1}, {"order": "parallel spins", "energy_meV_per_magnetic_atom": 0}]}, "structure": {"cell": {"a": 13.617, "b": 5.956, "c": 6.16}, "sites": [["Ba", "8g", 0.1509, 0.2213, 0.25], ["Pu", "4c", 0, 0.7427, 0.25], ["N", "4a", 0, 0, 0], ["N", "8g", 0.1427, 0.7152, 0.25]], "relaxed_in": "r²SCAN", "starting_structure": "a calculated one from the Alexandria database"}, "ground_state": {"method": "r²SCAN", "program": "dft", "energy_above_hull_meV_per_atom": 2}, "notes_on_the_results": {"notes": ["By their coarse meshes of k-points, the list's energies can be several meV off.", "Spins are opposed in all of the Pu–Pu pairs at 4.22 Å and in all at 4.34 Å. The spins form alternating (010) layers, 3.0 Å apart. The pairs that N bridges at over 140° are Pu–N–Pu at 4.34 Å (180°), all opposed.", "This is the lowest state found from ten collinear starts. The list's distances and energies, per Pu, are from rougher runs with fewer k-points, on the structure relaxed from parallel spins. With the two compared states relaxed and with the full k-points, this state lies 46 meV per Pu below parallel spins. The list leaves out further states, from +5.6 up. In the list, the state at 0 is a metal."]}}